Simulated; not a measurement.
{"fragment": "CH2NH", "formula": "CH3N", "face": "δ-Ni₂Si(100)", "about": "Part of a network of reactions for the thermal atomic layer deposition of Ni2Si on itself. The slab was cut from the crystal at rev-vdW-DF2's lattice (a = 5.016, b = 3.715, c = 7.040 Å), and is 6.9 Å thick, with its lowest 44% of atoms held and Ni outermost. In rev-vdW-DF2 it had the lowest surface energy, by only 1 to 3%, of 57 endings of 9 low-index faces that aren't polar, each in its smallest cell, at chemical potentials midway between those of the film's equilibria with its two neighbouring solids. In rev-vdW-DF2's tests of this slab with Cl, CO and an adatom, a finer k-mesh than the energies' moved an energy of adsorption by up to 0.007 eV (0.5%), a wider cell (where the site was the same) by 0.009 eV (0.7%), and more held layers by 0.07 eV (5.0%), where the percentages are of those energies' mean size. The film is taken to be this form of the crystal, though it may grow in another, or be amorphous.", "method": "Plane-wave PAW DFT. rev-vdW-DF2 made the structures and vibrations, from starts that learned potentials proposed, and r²SCAN+rVV10, optB88-vdW and RPBE are single points on those structures. optB88-vdW is close kin to rev-vdW-DF2, so their agreement shows little, and RPBE has no dispersion, so it binds large fragments too weakly. A star marks what is adsorbed. Each fragment is alone in its cell on a clean face, where a film that grows is crowded and rough. Energies are electronic, with no zero-point energy unless they say so. The slab is Ni48Si24, with its lowest 32 atoms held, in a cell of 1.05 nm² by 25 Å, with a dipole correction. Its k-mesh is 2×2 shifted for structures and 3×3 for energies, which are extrapolated from a Gaussian smearing of 0.2 eV. Each energy had a search for lower electronic states. rev-vdW-DF2's also tested for a magnet, and the other methods have spin only where it found one. Free molecules and solids were relaxed in rev-vdW-DF2 too, in cells and meshes of their own, and each method has one cutoff for them and the slab. Atoms count as bonded within 1.22 times the sum of their covalent radii plus 0.1 Å, and hollows of different stacking aren't told apart. Wavenumbers are with the slab held still, so by the reduced mass the stretch of a bond to one of its atoms is too low, by up to about half where that atom is much the lighter.", "search": "The learned potential PET-MAD relaxed 40 starts, which were made by docking it at random sites. It then tried 16 changes to the lowest. Another learned potential relaxed 96 more starts. DFT relaxed 5 of the proposed structures.", "known_errors": ["Against 9 binding energies of H, O and small molecules on Ru, Rh and Ir, derived from measurements, the mean absolute error was 0.33 eV (29% of the mean size) in rev-vdW-DF2, 0.49 (43%) in r²SCAN+rVV10, 0.33 (29%) in optB88-vdW and 0.29 (25%) in RPBE. In rev-vdW-DF2, all of them were too strong. RPBE's error is mostly that of NH₃ and two alkanes, which it binds too weakly or not at all. In rev-vdW-DF2, 7 differences between them of over 0.2 eV (0.61 on average) were 25% off, and 100% had the right sign. So rev-vdW-DF2 missed our pass mark (0.2 eV and 25%, with differences under 50% off and 85% right in sign). Trends between faces are barely tested. No measured case had a halogen, a precursor or a large ligand, or was on Mo or a compound.", "A random 75 early fragments were searched again, about three times as hard and from another seed. In rev-vdW-DF2 that found a state over 0.1 eV lower (3% of a mean formation energy) in 6 of them, by at most 0.8 eV. The larger ones among them had had about 50 to 65 starts on PET-MAD, where later ones have 112."], "adsorption_energy_eV": {"reaction": "CH2NH(g) → CH2NH*", "rev-vdW-DF2": -1.55, "r²SCAN+rVV10": -1.8, "optB88-vdW": -1.48, "RPBE": -0.81, "range": "0.99 eV, 70% of their mean size (0.32 eV without RPBE)", "signs": "agree"}, "formation_energy_eV": {"reaction": "CH4(g) + NH3(g) → CH2NH* + 2 H2(g)", "rev-vdW-DF2": 0.85, "r²SCAN+rVV10": 0.88, "optB88-vdW": 0.86, "RPBE": 1.65, "range": "0.80 eV, 75% of their mean size (0.03 eV without RPBE)", "signs": "agree"}, "desorption": {"about": "Whole, by detailed balance with an ideal gas, assuming that every collision sticks with no barrier, on 15 sites a nm². It may react sooner. The adsorbate's atoms vibrate harmonically on a rigid slab, with imaginary modes and those under 50 cm⁻¹ raised to that, which understates the entropy of what is loosely bound.", "°C": [200, 300, 400], "rev-vdW-DF2_zero_point_change_on_adsorbing_eV": 0.08, "free_energy_of_adsorption_at_10_Pa_eV": {"rev-vdW-DF2": [-0.21, 0.06, 0.32], "r²SCAN+rVV10": [-0.46, -0.19, 0.07], "optB88-vdW": [-0.14, 0.13, 0.39], "RPBE": [0.53, 0.8, 1.07]}, "log10_rate_constant_per_s": {"rev-vdW-DF2": [1.9, 4.6, 6.5], "r²SCAN+rVV10": [-0.7, 2.4, 4.6], "optB88-vdW": [2.7, 5.2, 7.0], "RPBE": [9.9, 11.2, 12.1], "range": [10.6, 8.8, 7.5], "range_without_RPBE": [3.4, 2.8, 2.4]}}, "in_rev-vdW-DF2": {"bonded": "C to 1 Ni; N to 1 Ni and 1 Si", "bonds_to_the_slab_Å": {"C1–Ni(s)": [1.99], "N4–Si(s)": [1.88], "N4–Ni(s)": [1.99]}, "own_bonds_Å": {"C1–H2": 1.09, "C1–H3": 1.09, "C1–N4": 1.39, "N4–H5": 1.03}, "bader_charge_e": -0.55, "bader_charges_e": {"C1": 0.28, "H2": 0.06, "H3": 0.06, "N4": -1.34, "H5": 0.39}, "work_function_eV": {"clean": 4.95, "with_it": 4.41}, "d_band_centre_of_the_bonded_atoms_when_clean_eV": -1.33, "largest_move_of_a_slab_atom_Å": 0.12, "wavenumbers_cm-1": "123 210 304 387 461 637 788 868 1045 1163 1315 1428 3012 3116 3351", "poses_and_their_eV_above_it_on_the_structures_mesh": [["C to 1 Ni; N to 1 Ni and 1 Si", 0.0], ["C to 1 Ni; N to 2 Ni", 0.02], ["N to 1 Ni", 0.08], ["C to 1 Ni; H to 1 Ni; N to 1 Ni", 0.23]], "structure_Å": "C1 0.00 0.00 1.81; H2 -0.02 0.59 2.73; H3 0.66 -0.87 1.78; N4 -1.20 -0.11 1.11; H5 -1.96 0.48 1.46; Ni(s) 0.11 0.99 0.09; Si(s) -1.46 -0.75 -0.64"}, "run_times": ["a search for a fragment's poses with the learned potential PET-MAD (77 atoms): 181 s on 16 vCPUs (AMD EPYC).", "relaxations with a learned potential, and not DFT (77 atoms): 13 s on one shared H100.", "rev-vdW-DF2 relaxation of a slab, 6 runs (72 to 77 atoms): 23 to 353 s each on 16 vCPUs (AMD EPYC, Intel Xeon).", "rev-vdW-DF2 single point on a slab, with a search for lower electronic states, 4 runs (72 to 77 atoms): 17 to 273 s each on 16 vCPUs (AMD EPYC).", "r²SCAN+rVV10 single point on a slab, with a search for lower electronic states, 2 runs (72 to 77 atoms): 100 to 171 s each on 16 vCPUs (AMD EPYC).", "optB88-vdW single point on a slab, with a search for lower electronic states, 2 runs (72 to 77 atoms): 37 to 65 s each on 16 vCPUs (AMD EPYC).", "RPBE single point on a slab, with a search for lower electronic states, 2 runs (72 to 77 atoms): 30 to 34 s each on 16 vCPUs (AMD EPYC).", "rev-vdW-DF2 force constants of an adsorbate by finite differences in the DFT code (77 atoms): 514 s on 16 vCPUs (AMD EPYC)."]}